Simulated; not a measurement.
{"fragment": "Ru", "formula": "Ru", "covered_by": "O*, 16 in the cell, or 11.8 a nm²", "face": "Ru(10-15)", "about": "Part of a network of reactions for the thermal atomic layer deposition of Ru on itself. The slab was cut from the crystal at rev-vdW-DF2's lattice (a = 2.711, c = 4.276 Å), and is 7.2 Å thick, with its lowest 50% of atoms held. It has narrow (0001) terraces, between steps of both close-packed sorts. In rev-vdW-DF2's tests of this slab with Cl, CO and an adatom, a finer k-mesh than the energies' moved an energy of adsorption by up to 0.01 eV (0.6%), a wider cell (where the site was the same) by 0.01 eV (0.6%), and more held layers by 0.13 eV (7.0%), where the percentages are of those energies' mean size.", "method": "Plane-wave PAW DFT in our DFT code. rev-vdW-DF2 made the structures and vibrations, from starts that learned potentials proposed, and r²SCAN+rVV10, optB88-vdW and RPBE are single points on those structures. optB88-vdW is close kin to rev-vdW-DF2, so their agreement shows little. RPBE has no dispersion, so it binds large fragments too weakly, to the slab and to each other. A star marks what is adsorbed. Energies are electronic, with no zero-point energy unless they say so. PET-MAD ran with D3 dispersion. The slab is Ru80, with its lowest 40 atoms held, in a cell of 1.35 nm² by 22.5 Å, with a dipole correction. Its k-mesh is 2×2 shifted for structures and 3×3 for energies, which are extrapolated from a Gaussian smearing of 0.2 eV. Each energy had a search for lower electronic states. rev-vdW-DF2's also tested for a magnet, and the other methods have spin only where it found one. In a bond or a structure the slab's atoms are marked (s) and the layer's (l), and z is from the slab's highest atom under the layer alone. Atoms count as bonded within 1.22 times the sum of their covalent radii plus 0.1 Å, and hollows of different stacking aren't told apart. Wavenumbers are with the slab held still, so by the reduced mass the stretch of a bond to one of its atoms is too low, by up to about half where that atom is much the lighter. The layer is held still too, so the stretch of a heavy atom's bond to one of its light atoms can be several times too low. The layer's copies are spectators, and whatever the equation names is added to them. Every structure has that same count, which stay whole on the slab but are arranged anew, and its energy is taken against the layer alone, as its own search arranged it, which needn't be the lowest way. What is added can squeeze the spectators into the rest of a small cell, which can cost more than on a wide face at this coverage. Only a metal atom that is added, bare or in a complex, may bond to spectators, and not if one of its ligands is their like. Any other bond to one counts as another species, and so as another step. Whether such a layer would form, or last at a process's temperature, isn't tested here.", "the_layer_alone_in_rev-vdW-DF2": {"copies_by_their_bonds": {"O to 3 Ru": 12, "O to 2 Ru": 4}}, "known_errors": ["Against 9 binding energies of H, O and small molecules on Ru, Rh and Ir, derived from measurements, the mean absolute error was 0.33 eV (29% of the mean size) in rev-vdW-DF2, 0.49 (43%) in r²SCAN+rVV10, 0.33 (29%) in optB88-vdW and 0.29 (25%) in RPBE. In rev-vdW-DF2, all of them were too strong. RPBE's error is mostly that of NH₃ and two alkanes, which it binds too weakly or not at all. In rev-vdW-DF2, 7 differences between them of over 0.2 eV (0.61 on average) were 25% off, and 100% had the right sign. So rev-vdW-DF2 missed our pass mark (0.2 eV and 25%, with differences under 50% off and 85% right in sign). Trends between faces are barely tested. No measured case had a halogen, a precursor or a large ligand, or was on Mo or a compound.", "That check is of clean faces. Among spectators only two values were checked, water's binding among O on Ru and CO's barrier to burning among O on Rh (with 0.44 of a layer, against the measured 0.5), and the mean absolute error was 0.18 eV (20% of the mean size) in rev-vdW-DF2, 0.33 (37%) in r²SCAN+rVV10, 0.18 (21%) in optB88-vdW and 0.27 (30%) in RPBE. These are too few for a pass.", "A lower arrangement may exist. A fragment that is no step's reactant has seldom had such a start.", "Of 161 random states and tops on covered faces, a search twice as long from another seed found one lower by over 0.1 eV for 29 (18%), by 1.12 eV at most, and only a higher one for 25. It found one for 1 of the 2 that had none.", "In 14 random cases with no spin in the narrower cells, VASP's r²SCAN+rVV10 gave the saddles' heights over their two ends within 0.008 eV of this program's on average (1.0% of their mean size), and 0.04 eV at worst."], "search": "The learned potential PET-MAD relaxed 64 starts, and then 32 changes to the lowest. Another learned potential relaxed the lowest again. DFT relaxed 2 of the proposed structures.", "reaction": "Ru(solid) → Ru*", "its_energy_eV": {"covered": {"rev-vdW-DF2": -0.08, "r²SCAN+rVV10": -0.04, "optB88-vdW": -0.06, "RPBE": -0.14, "range": "0.10 eV, of values near zero (0.04 eV without RPBE)", "signs": "agree"}, "clean": {"rev-vdW-DF2": 0.42, "r²SCAN+rVV10": 0.42, "optB88-vdW": 0.39, "RPBE": 0.36}}, "rise_from_the_clean_face_eV": {"rev-vdW-DF2": -0.5, "r²SCAN+rVV10": -0.45, "optB88-vdW": -0.45, "RPBE": -0.5, "range": "0.05 eV, 11% of their mean size (0.05 eV without RPBE)", "signs": "agree"}, "in_rev-vdW-DF2": {"bonded": "Ru to 5 Ru; Ru to a spectator's O (×2)", "bonded_on_the_clean_face": "Ru to 5 Ru", "bonds_to_the_slab_Å": {"Ru1–Ru(s)": [2.52, 2.57, 2.61, 2.62, 2.85]}, "bader_charge_e": 0.88, "work_function_eV": {"the_layer_alone": 6.55, "with_it": 6.53}, "wavenumbers_cm-1": "181 201 333", "to_the_nearest_spectators_Å": ["Ru1–O(l) 1.80", "Ru1–O(l) 1.92", "Ru1–O(l) 2.89"], "structure_Å": "Ru1 0.00 0.00 0.53; Ru(s) 0.00 -1.35 -1.70; Ru(s) -0.30 1.32 -1.71; Ru(s) -2.40 -0.25 -0.98; Ru(s) 2.20 -1.15 -0.13; Ru(s) 1.88 1.48 -0.25; O(l) -1.75 -0.16 0.89; O(l) 1.73 0.22 1.33; O(l) -0.88 2.62 -0.30"}, "run_times": ["a search for a fragment's layers with the learned potential PET-MAD (112 atoms): 3,385 s on 16 vCPUs (AMD EPYC).", "anneals by molecular dynamics, and relaxations with a learned potential, and not DFT (96 atoms): 122 s on one shared H100.", "relaxations with a learned potential, and not DFT, 2 runs (96 to 97 atoms): 1 to 2 s each on one shared H100.", "rev-vdW-DF2 relaxation of a slab in our DFT code, 7 runs (96 to 97 atoms): 98 to 453 s each on 16 vCPUs (AMD EPYC, Intel Xeon).", "rev-vdW-DF2 single point on a slab in our DFT code, with a search for lower electronic states, 3 runs (96 to 97 atoms): 80 to 589 s each on 16 vCPUs (AMD EPYC, Intel Xeon).", "a search for a fragment's poses with the learned potential PET-MAD (81 atoms): 81 s on 16 vCPUs (AMD EPYC).", "a search for a fragment's poses among spectators with the learned potential PET-MAD (97 atoms): 285 s on 16 vCPUs (Intel Xeon).", "r²SCAN+rVV10 single point on a slab in our DFT code, with a search for lower electronic states, 2 runs (96 to 97 atoms): 298 to 348 s each on 16 vCPUs (AMD EPYC).", "optB88-vdW single point on a slab in our DFT code, with a search for lower electronic states, 2 runs (96 to 97 atoms): 108 to 243 s each on 16 vCPUs (Intel Xeon).", "RPBE single point on a slab in our DFT code, with a search for lower electronic states, 2 runs (96 to 97 atoms): 91 to 104 s each on 16 vCPUs (AMD EPYC, Intel Xeon).", "rev-vdW-DF2 force constants of an adsorbate by finite differences in our DFT code (97 atoms): 147 s on 16 vCPUs (AMD EPYC)."]}